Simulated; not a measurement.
{"formula": "Co2VGa", "space_group": "Fm-3m", "property": "magnetic moments under pressure", "method": {"name": "r²SCAN, from cells of slightly less and more volume with the shape and atoms relaxed, at 0 K", "program": "dft", "known_error": "In our tests of r²SCAN on three strongly magnetic metals, the net moment's fall with pressure was within 12% of the measured one in two of them, but three times too small in YFe₂, and in 29 crystals whose d ln m/d ln V was 1 or more, another meta-GGA found no magnetic order in half, and typically differed by a factor of two in the rest."}, "notes": ["The remaining notes are on the crystal's structure and ground state.", "r²SCAN can give a metal moments that are too large, or that the real one lacks, and can choose the wrong order."], "caution": "Some of these results are doubtful; see the notes after them.", "values": {"log_moment_slope_with_log_volume": null, "hydrostatic_bulk_modulus_GPa": 211}, "structure": {"cell": {"a": 5.718}, "sites": [["Co", "8c", 0.25, 0.25, 0.25], ["V", "4a", 0, 0, 0], ["Ga", "4b", 0.5, 0.5, 0.5]], "relaxed_in": "r²SCAN", "starting_structure": "a measured one from the Crystallography Open Database"}, "ground_state": {"method": "r²SCAN", "program": "dft", "energy_above_hull_meV_per_atom": 0, "magnetic_order": "ferromagnetic"}, "notes_on_the_results": {"notes": ["With 2% less and more volume (steps of 0.02 in ln V), and the shape and atoms relaxed, in the same magnetic order, the pressure changes by +4.41 and −4.01 GPa, which is a bulk modulus of 211 GPa.", "The integral of the spin density's size, which is 0.63 μB per atom, changes by −1.70% when squeezed and by +2.91% when stretched. Those make no single slope, as where the spin state changes. The squeezed side alone gives a d ln m/d ln V of 0.85 and the stretched side 1.46, and neither counts as a result."]}, "run_times": {"this_property": ["r²SCAN relaxation in a fixed cell, 3 runs (4 atoms, 17×17×17 k-mesh, spin-polarised, 1 step): 8 to 18 s each on 16 vCPUs, summing to 35 s."]}}